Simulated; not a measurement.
{"conductor": "Ru (hcp)", "boundary": "(10-12)[1-210] symmetric tilt boundary", "disorientation_deg": 85, "guest": "S", "series": ["The resistance that guests add to the (10-12)[1-210] symmetric tilt boundary of Ru (hcp)", "The resistance that S adds to conductors' grain boundaries"], "method": "Landauer transmission at zero bias between two semi-infinite perfect crystals, from plane-wave PAW DFT in our DFT code, in r²SCAN, PBEsol and LAK (the meta-GGA of Lebeda, Aschebrock and Kümmel), all on one structure. The junction's potential comes from a slab of 62 atoms, with about 15 Å or more of each crystal, k-points that span 38 Å or more, a Gaussian smearing of 0.1 eV and no search for lower electronic states. Each crystal's potential comes from a bulk run of its own. The plane waves fade out smoothly around 450 eV in r²SCAN, 360 eV in PBEsol and 570 eV in LAK. The conductance per area, G, is averaged over the electrons' energies at 300 K, with the atoms at rest, and is summed over 1,093 inequivalent k-points in r²SCAN, which the program refined. With G₁ and G₂ the perfect crystals' ballistic conductances, the specific resistance is 1/G − (1/G₁ + 1/G₂)/2, a formula that takes the arriving electrons' directions to be randomised. 1 fΩ m² is 10⁻¹⁵ Ω m². Those sizes and methods are of the cell with 5.84 guests per nm². The clean boundary has the same cutoffs, in its own repeat.", "structure_found_by": "The clean boundary is flat, ordered and at 0 K. 2,447 trials on interatomic potentials, ranked by the learned potential PET-MAD, proposed its forms. r²SCAN relaxed the best in a periodic bicrystal, whose boundaries are about 13 Å apart, and this is the lowest that ended soundly, or the simplest that ties with it. It was then set between two perfect crystals at r²SCAN's lattice, which were held at the offset of that bicrystal's grains, and r²SCAN relaxed the 19 Å between them again, in a slab with about 7 Å or more of each. At 1.46 guests per nm², a learned potential proposed the guest's sites, r²SCAN relaxed 6 of them, and the lowest sound one was taken. Each denser cell starts from that site in a smaller repeat, with no new search, so it needn't be the lowest form at its coverage, and whether it would form wasn't calculated. Every cell was relaxed as a bicrystal with guests at one of its two boundaries, whose grains could part and slide, and then between perfect crystals as the clean one was. The guests are an ordered array, and not a random one. The dilute guest had no moment over 0.1 μB, so no cell has spin.", "tests": "On 15 ordered grain boundaries in 11 conductors, 25 Å of each crystal in the slab changed the resistance by at most 0.5%. Relaxing a region about 10 Å thicker around each of those boundaries changed its resistance by at most 2%. As a second code, SIESTA with TBtrans repeated 200 of our smaller ordered boundaries in PBEsol, on the same structures and by the same formula. Of those, 95 had a guest, and 183 were drawn at random. It gave no result on 2 more. Our DFT code's whole resistance differed from SIESTA's by a median 1.3%, and by at most 20%. In seven null tests, in which the guest was the host's own atom in a shaken supercell, the resistance came within 1.5% of the clean boundary's, and our margin for a real change is twice that. Without the refined run, what the guests add in the main method moved by a median 0.2% of the clean boundary's resistance, and by at most 3%, in 51 cells of 19 cases. A null test at copper's coherent twin was then 3.6% off, so without that run the margin is 7% at a boundary that reflects under a tenth.", "lab_check": "We found no usable measurement of what a known amount of an impurity adds to a boundary's resistance. On elemental metals' clean boundaries this method missed its lab check, as in earlier studies, since real polycrystals resisted up to several times as much.", "the_dilute_site": {"about": "In r²SCAN, PBEsol and RPBE, on r²SCAN's structures, scaled to each method's lattice, at a fixed length and at 0 K. A negative energy favours the boundary over the guest's lowest site in the bulk. In 20 tests, twice the area moved such an energy by about 0.04 eV on average (3 to 6% of the mean size), and by 0.2 eV at most. The lab check above isn't of these energies.", "sort": "in place of Ru", "distance_from_the_boundary's_plane_A": 0.0, "segregation_energy_eV": {"r²SCAN": -1.46, "PBEsol": -1.52, "RPBE": -1.32}}, "by_coverage": [{"guests_per_nm2": 1.46, "guests'_spacing_along_their_rows_and_between_those_A": [8.3, 8.2], "doubts": ["Some of these results are doubtful; see the notes after them."], "results": {"r²SCAN": {"specific_resistance_fOhm_m2": 0.584, "conductance_per_fOhm_m2": 0.8641, "perfect_crystal's_ballistic_conductance_per_fOhm_m2": 1.74, "percent_of_channels_reflected": 50.4, "program's_estimate_of_the_k_sum's_error_in_the_conductance_percent": 0.9}, "PBEsol": {"specific_resistance_fOhm_m2": 0.583, "conductance_per_fOhm_m2": 0.8623, "perfect_crystal's_ballistic_conductance_per_fOhm_m2": 1.73, "percent_of_channels_reflected": 50.3, "program's_estimate_of_the_k_sum's_error_in_the_conductance_percent": 0.9}, "LAK": {"specific_resistance_fOhm_m2": 0.591, "conductance_per_fOhm_m2": 0.8599, "perfect_crystal's_ballistic_conductance_per_fOhm_m2": 1.75, "percent_of_channels_reflected": 50.8, "program's_estimate_of_the_k_sum's_error_in_the_conductance_percent": 1.0}}, "clean_boundary's_specific_resistance_fOhm_m2": {"r²SCAN": 0.544, "PBEsol": 0.544, "LAK": 0.55}, "added_resistance_fOhm_m2": {"r²SCAN": 0.039, "PBEsol": 0.039, "LAK": 0.041}, "added_as_percent_of_the_clean": {"r²SCAN": 7, "PBEsol": 7, "LAK": 7}, "agreement": "All 3 methods with a value have it raise the resistance, by 7%.", "in_r²SCAN": {"guest's_neighbours_within_1.25_times_its_shortest_bonds_A": {"Ru": [2.4, 2.4, 2.4, 2.4, 2.43, 2.74, 2.74, 2.74, 2.74, 2.83, 2.83]}, "widening_over_the_clean_boundary_A": -0.05, "grains'_slide_from_the_start_A": 0.0, "largest_change_in_a_distance_under_3.5_A_from_the_start_A": 0.01, "guest's_Bader_charge_e": -0.61}, "notes_on_the_results": {"doubts": ["In r²SCAN and PBEsol and LAK this cell or the clean one lacks the second, refined self-consistent run, so their difference is less sure.", "In the transmission's longer slab r²SCAN leaves a force of 0.14 eV/Å on a relaxed atom."]}}, {"guests_per_nm2": 2.92, "guests'_spacing_along_their_rows_and_between_those_A": [5.4, 6.3], "doubts": ["Some of these results are doubtful; see the notes after them."], "results": {"r²SCAN": {"specific_resistance_fOhm_m2": 0.625, "conductance_per_fOhm_m2": 0.8337, "perfect_crystal's_ballistic_conductance_per_fOhm_m2": 1.74, "percent_of_channels_reflected": 52.1, "program's_estimate_of_the_k_sum's_error_in_the_conductance_percent": 0.8}, "PBEsol": {"specific_resistance_fOhm_m2": 0.627, "conductance_per_fOhm_m2": 0.8299, "perfect_crystal's_ballistic_conductance_per_fOhm_m2": 1.73, "percent_of_channels_reflected": 52.0, "program's_estimate_of_the_k_sum's_error_in_the_conductance_percent": 0.8}, "LAK": {"specific_resistance_fOhm_m2": 0.629, "conductance_per_fOhm_m2": 0.8324, "perfect_crystal's_ballistic_conductance_per_fOhm_m2": 1.75, "percent_of_channels_reflected": 52.3, "program's_estimate_of_the_k_sum's_error_in_the_conductance_percent": 0.8}}, "clean_boundary's_specific_resistance_fOhm_m2": {"r²SCAN": 0.544, "PBEsol": 0.544, "LAK": 0.55}, "added_resistance_fOhm_m2": {"r²SCAN": 0.08, "PBEsol": 0.083, "LAK": 0.078}, "added_as_percent_of_the_clean": {"r²SCAN": 15, "PBEsol": 15, "LAK": 14}, "agreement": "All 3 methods with a value have it raise the resistance, by 14% to 15%.", "in_r²SCAN": {"guest's_neighbours_within_1.25_times_its_shortest_bonds_A": {"Ru": [2.35, 2.38, 2.38, 2.38, 2.38, 2.72, 2.73, 2.82, 2.83, 2.83, 2.83]}, "widening_over_the_clean_boundary_A": -0.08, "grains'_slide_from_the_start_A": 0.0, "largest_change_in_a_distance_under_3.5_A_from_the_start_A": 0.13, "guest's_Bader_charge_e": -0.56}, "notes_on_the_results": {"doubts": ["In r²SCAN and PBEsol and LAK this cell or the clean one lacks the second, refined self-consistent run, so their difference is less sure.", "In the transmission's longer slab r²SCAN leaves a force of 0.13 eV/Å on a relaxed atom."]}}, {"guests_per_nm2": 5.84, "guests'_spacing_along_their_rows_and_between_those_A": [2.7, 6.3], "doubts": ["Some of these results are doubtful; see the notes after them."], "results": {"r²SCAN": {"specific_resistance_fOhm_m2": 0.484, "conductance_per_fOhm_m2": 0.9448, "perfect_crystal's_ballistic_conductance_per_fOhm_m2": 1.74, "percent_of_channels_reflected": 45.7, "program's_estimate_of_the_k_sum's_error_in_the_conductance_percent": 0.7}, "PBEsol": {"specific_resistance_fOhm_m2": 0.483, "conductance_per_fOhm_m2": 0.9437, "perfect_crystal's_ballistic_conductance_per_fOhm_m2": 1.73, "percent_of_channels_reflected": 45.5, "program's_estimate_of_the_k_sum's_error_in_the_conductance_percent": 0.7}, "LAK": {"specific_resistance_fOhm_m2": 0.49, "conductance_per_fOhm_m2": 0.941, "perfect_crystal's_ballistic_conductance_per_fOhm_m2": 1.75, "percent_of_channels_reflected": 46.1, "program's_estimate_of_the_k_sum's_error_in_the_conductance_percent": 0.7}}, "clean_boundary's_specific_resistance_fOhm_m2": {"r²SCAN": 0.544, "PBEsol": 0.544, "LAK": 0.55}, "added_resistance_fOhm_m2": {"r²SCAN": -0.06, "PBEsol": -0.061, "LAK": -0.06}, "added_as_percent_of_the_clean": {"r²SCAN": -11, "PBEsol": -11, "LAK": -11}, "agreement": "All 3 methods with a value have it lower the resistance, by 11%.", "in_r²SCAN": {"guest's_neighbours_within_1.25_times_its_shortest_bonds_A": {"Ru": [2.4, 2.4, 2.4, 2.4, 2.51, 2.51, 2.51, 2.51, 2.84], "S": [2.7, 2.7]}, "widening_over_the_clean_boundary_A": -0.25, "grains'_slide_from_the_start_A": 0.01, "largest_change_in_a_distance_under_3.5_A_from_the_start_A": 0.41, "guest's_Bader_charge_e": -0.55}, "notes_on_the_results": {"doubts": ["In r²SCAN and PBEsol and LAK this cell or the clean one lacks the second, refined self-consistent run, so their difference is less sure.", "In the transmission's longer slab r²SCAN leaves a force of 0.13 eV/Å on a relaxed atom."]}}], "the_boundary": {"about": "In r²SCAN, for the clean boundary in the periodic bicrystal. A bond joins atoms within 3.24 Å. An atom is disturbed if its neighbours lie, as a root mean square, over a tenth of the shortest bond from their places in either grain.", "lattice_constants_A": [2.704, 2.704, 4.262], "energy_J_m2": 0.97, "excess_volume_A3_per_A2": 0.09, "repeat's_area_A2": 17.1, "the_boundary's_plane_is": "a mirror", "disturbed_atoms_per_nm2": 11.7, "net_bonds_missing_per_nm2": 0.0, "shortest_distances_A": {"bicrystal": {"Ru–Ru": 2.53}, "bulk": {"Ru–Ru": 2.64}}}, "structure_at_5.84_guests_per_nm2": {"guest's_place_among_the_atoms_between_counted_from_0": 11, "repeat_in_the_plane_A": [[2.7041, 0.0, 0.0], [0.0, 6.3328, 0.0]], "lower_crystal": {"fills_the_heights_below_A": 3.195, "vectors_A": [[-2.7041, 0.0, 0.0], [0.0, -6.3328, 0.0], [1.352, 1.732, 1.5762]], "atoms_A": [["Ru", -1.352, 2.736, 4.509], ["Ru", 0.0, 1.879, 6.61]]}, "atoms_between_A": [["Ru", 0.0, 4.748, 3.459], ["Ru", 1.352, 2.742, 4.507], ["Ru", 1.352, 0.154, 5.033], ["Ru", 0.0, 4.464, 6.086], ["Ru", 0.0, 1.879, 6.602], ["Ru", 1.352, 6.213, 7.664], ["Ru", 1.352, 3.626, 8.185], ["Ru", 0.0, 1.615, 9.205], ["Ru", 0.0, 5.338, 9.792], ["Ru", 1.352, 3.345, 10.864], ["Ru", 1.352, 0.677, 11.256], ["S", 0.0, 2.336, 12.568], ["Ru", 0.0, 5.178, 12.568], ["Ru", 1.352, 0.677, 13.88], ["Ru", 1.352, 3.345, 14.272], ["Ru", 0.0, 5.338, 15.344], ["Ru", 0.0, 1.614, 15.932], ["Ru", 1.352, 3.625, 16.951], ["Ru", 1.352, 6.213, 17.472], ["Ru", 0.0, 1.878, 18.534], ["Ru", 0.0, 4.463, 19.05], ["Ru", 1.352, 0.153, 20.103], ["Ru", 1.352, 2.741, 20.629], ["Ru", 0.0, 4.748, 21.677]], "upper_crystal": {"fills_the_heights_above_A": 21.941, "vectors_A": [[2.7041, 0.0, 0.0], [0.0, 6.3328, 0.0], [-1.352, -1.732, 1.5762]], "atoms_A": [["Ru", 0.0, 1.878, 18.526], ["Ru", -1.352, 2.735, 20.627]]}}, "run_times": ["r²SCAN relaxation between two leads, in our DFT code, 2 runs (42 atoms): 48 to 87 s each on 16 vCPUs (AMD EPYC).", "r²SCAN relaxation of a bicrystal and its third vector, in our DFT code (128 atoms): 485 s on 32 vCPUs (Intel Xeon).", "r²SCAN relaxation of a bicrystal and its third vector, in our DFT code (128 atoms): 11 s on one H200.", "r²SCAN relaxation between two leads, in our DFT code (168 atoms): 42 s on one H100.", "r²SCAN transmission in our DFT code, 2 runs (124 to 248 atoms): 127 to 298 s each on one H100.", "PBEsol transmission in our DFT code, 2 runs (124 to 248 atoms): 108 to 255 s each on one H100.", "LAK transmission in our DFT code, 2 runs (124 to 248 atoms): 116 to 304 s each on one H100.", "r²SCAN transmission in our DFT code, 2 runs (62 atoms): 333 to 835 s each on 16 vCPUs (AMD EPYC).", "PBEsol transmission in our DFT code, 2 runs (62 atoms): 295 to 1,002 s each on 16 vCPUs (AMD EPYC).", "LAK transmission in our DFT code, 2 runs (62 atoms): 379 to 1,111 s each on 16 vCPUs (AMD EPYC).", "r²SCAN relaxation of a bicrystal and its third vector, in our DFT code, 4 runs (32 to 64 atoms): 30 to 165 s each on 16 vCPUs (AMD EPYC).", "r²SCAN relaxation between two leads, in our DFT code (84 atoms): 179 s on 32 vCPUs (Intel Xeon)."]}